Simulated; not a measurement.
{"formula": "MoS2", "space_group": "R3m", "property": "point defect", "of": {"defect": "Re on Mo's site"}, "method": {"name": "HSE06 supercell at one k-point, with the atoms relaxed from where r²SCAN+rVV10 left them after a search in PBEsol, and corrected for its size, with r²SCAN+rVV10's changes of energy in a larger supercell of 96 atoms", "program": "VASP 6.6.1, with our DFT code for the band gap and the permittivities, our DFT code for the step to the valence-band top and the gap's change on relaxing, and pydefect 0.10.1 for the correction", "known_error": "Twenty donors' levels were 0.13 eV from measured ones on average, but the eight deeper than 0.1 eV were 0.3 off and the worst 1.2; those tests had no larger supercell and no relaxation in the hybrid. Any check of this hybrid's levels against measurement, here or in the notes, used r²SCAN's step from the supercell's highest filled level to the valence-band top. None was repeated with the hybrid's own step, which is used here. That step is calculated in our DFT code, and is taken to be the same in VASP."}, "notes": ["Charges from +3 to −1 were calculated, in a supercell of 48 atoms whose images lie 9.6 Å apart. There, at one mean-value k-point, away from Γ, VASP relaxed 20 defect structures with PBEsol, and then, with r²SCAN+rVV10, the best at each charge that the defect held. A relaxation stops, often at its first step in the second functional, once it is predicted to gain under 4 meV more in the first or 8 meV in the second, and that gain is counted. One that runs out of steps may have up to 50 meV left. The size correction (after Kumagai and Oba) uses a static permittivity of 5.9 to 15.0 by axis.", "Where Re has a partly filled d or f shell, its levels are less sure, since its starting structures and spins are r²SCAN's, and a hybrid too can misplace such a shell.", "Only the nearest neighbours are listed, so longer bonds may be left out."], "caution": "Some of these results are doubtful; see the notes after them.", "values": {"host_band_gap_eV": 1.28, "stable_charges": [1, 0], "transition_levels": [{"charges": "+1/0", "above_valence_band_eV": 0.98, "below_conduction_band_eV": 0.3}]}, "structure": {"cell": {"a": 3.175, "c": 18.582}, "sites": [["Mo", "3a", 0, 0, 0], ["S", "3a", 0, 0, 0.2497], ["S", "3a", 0, 0, 0.417]], "relaxed_in": "r²SCAN+rVV10", "starting_structure": "a measured one from the Crystallography Open Database"}, "ground_state": {"method": "r²SCAN+rVV10", "program": "our DFT code", "energy_above_hull_meV_per_atom": 0, "magnetic_order": "none"}, "notes_on_the_results": {"notes": ["VASP then relaxed the perfect cell and three of the defect's structures in HSE06, on the same lattice but without dispersion forces. The perfect cell's atoms moved by up to 0.02 Å, which gained 0.16 eV, and the defect's structures were given the same moves beforehand. The valence-band top is the perfect cell's highest level, moved by HSE06's own step from its k-point to the true top. The gap of 1.28 eV is HSE06's by our DFT code on r²SCAN's structure, less the 0.14 eV by which relaxing narrowed it in the crystal's own cell. The step from the perfect cell's highest filled level to the valence-band top is 0.59 eV, by two HSE06 runs in our DFT code: the relaxed perfect supercell at its one k-point, and the crystal's own cell on a k-mesh, with its atoms given that part of the supercell's moves which keeps the crystal's symmetry. Having only one k-point shifts that level, usually downwards through the exact exchange, and counting the step from it cancels that error.", "With r²SCAN+rVV10, VASP also relaxed the states that are stable or nearly so in a larger supercell, of 96 atoms whose images lie 12.7 Å apart, and corrected them likewise. That changed their energies by +0.06 eV at +1, +0.08 eV at 0 and +0.18 eV at −1. HSE06 wasn't run in that cell, and its energies at those charges are given the same changes.", "As the Fermi level rises through the gap, the defect's charge goes from +1 to 0. (+1/0) lies 0.98 eV above the valence-band top and 0.30 eV below the conduction-band bottom. No negative state was found to be stable in the gap (though the crossing (0/−1) lies only 0.12 eV inside the conduction band).", "Counting from the valence-band top, the study from r²SCAN+rVV10's energies, in HSE06's gap of 1.42 eV on r²SCAN's structure, has (+1/0) at 1.18 eV.", "At a charge of +1, it has 6 S at 2.37 Å, where Mo had 6 S at 2.39 Å. At a charge of 0, with one unpaired electron and 52% of the atoms' spin on one Re and one Mo, it has 6 S at 2.34 to 2.38 Å, where Mo had 6 S at 2.39 Å.", "The defect's own relaxation in HSE06 gained 0.00 eV at +1, 0.02 eV at 0 and 0.06 eV at −1.", "At a charge of 0 the defect can capture a hole from the valence-band top, which frees 0.98 eV. Its luminescence isn't settled, since the run at a charge of +1 with the atoms held didn't finish.", "The remaining notes are on the crystal's structure and ground state.", "At its size, the gap in r²SCAN+rVV10 is typically 20 to 40% too narrow, by our tests, and can be under half the real one."]}, "run_times": {"this_property": ["Our DFT code, r²SCAN single point, 2 runs (3 atoms): 2 s (196 k-points) and 3 s (722 k-points) on 4 vCPUs (AMD EPYC).", "Our DFT code, r²SCAN single point with band energies, 3 runs (3 atoms): from 6 s (196 k-points, bands at 38 k-points) to 9 s (196 k-points, bands at 151 k-points) on 4 vCPUs (AMD EPYC), summing to 23 s.", "Our DFT code, HSE06 single point with band energies (3 atoms, 432 k-points, bands at 2 k-points): 18 s on 16 vCPUs (AMD EPYC).", "Our DFT code, r²SCAN DFPT Γ-point phonons, permittivity and Born charges with their ground state (3 atoms, 338 k-points, further k-points of its own for the field's response): 28 s on 4 vCPUs (AMD EPYC).", "pydefect, finite-size charge corrections, 23 runs: 2 to 3 s each on 4 vCPUs, summing to 49 s.", "Our DFT code, HSE06 single point of the perfect supercell for the step to the valence-band top (48 atoms, 1 k-point): 14 s on 16 vCPUs (Intel Xeon).", "Our DFT code, HSE06 single point with band edges, on the relaxed atoms, for the step to the valence-band top (3 atoms, 324 k-points): 12 s on 16 vCPUs (Intel Xeon).", "Our DFT code, HSE06 single point with band edges for the step to the valence-band top (3 atoms, 324 k-points): 8 s on 16 vCPUs (Intel Xeon).", "Its runs, timed or not, include those on the perfect crystal, and the semilocal search for the defect's structures."]}}